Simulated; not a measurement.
{"formula": "CdBeS2", "space_group": "Pmc2_1", "property": "electric field gradients and quadrupole couplings", "method": {"name": "r²SCAN", "program": "dft", "known_error": "In our tests on 74 crystals, 83 quadrupole couplings of various elements lay typically 10% from the measured ones, and within 25% four times in five, though small ones can be far off."}, "notes": ["The gradients are for atoms at rest. Vzz is the tensor's principal value of largest size. A coupling is the size of eQVzz/h, for the isotope's tabulated quadrupole moment Q (Stone, IAEA, INDC(NDS)-0833, 2021). A site's number counts its element's sites in the structure's order.", "The remaining notes are on the crystal's structure and ground state.", "The gap in r²SCAN is typically 20 to 30% too narrow, by our tests."], "structure": {"cell": {"a": 3.695, "b": 6.698, "c": 6.224}, "sites": [["Cd", "2a", 0, 0.1755, 0], ["Be", "2b", 0.5, 0.3453, 0.4942], ["S", "2a", 0, 0.193, 0.4058], ["S", "2b", 0.5, 0.3787, 0.8335]], "relaxed_in": "r²SCAN", "starting_structure": "a calculated one from the Alexandria database"}, "values": {"sites": {"Cd": {"Vzz_1e21_V_per_m2": -5.58, "asymmetry": 0.43}, "Be": {"Vzz_1e21_V_per_m2": -0.109, "asymmetry": 0.74, "isotope": "9Be", "quadrupole_coupling_size_MHz": 0.139, "highest_NQR_line_MHz": 0.075}, "S1": {"Vzz_1e21_V_per_m2": -0.4, "asymmetry": 0.66, "Vzz_axis": "at 69° to its shortest bond (to Be)", "isotope": "33S", "quadrupole_coupling_size_MHz": 0.675, "highest_NQR_line_MHz": 0.361}, "S2": {"Vzz_1e21_V_per_m2": -3.57, "asymmetry": 0.78, "Vzz_axis": "along a", "isotope": "33S", "quadrupole_coupling_size_MHz": 6.0, "highest_NQR_line_MHz": 3.29}}}, "ground_state": {"method": "r²SCAN", "program": "dft", "energy_above_hull_meV_per_atom": 63, "magnetic_order": "none"}, "notes_on_the_results": {"notes": ["By Löwdin's projections, S1's p orbital along the axis of Vzz holds 1.68 electrons, and the two across it 1.59 each on average; S2's p orbital along the axis of Vzz holds 1.72 electrons, and the two across it 1.57 each on average. These counts move charge from anions to cations, so they compare only between sites with like neighbours, and to about 0.03 electron. In our tests an imbalance of under 0.2 electron followed the gradient poorly."]}, "run_times": {"this_property": ["r²SCAN single point with electric field gradients (8 atoms, 250 k-points): 12 s on 4 vCPUs (AMD EPYC).", "r²SCAN single point (8 atoms, 250 k-points): 18 s on 4 vCPUs (AMD EPYC).", "Together these used 2.0 vCPU-minutes."]}}